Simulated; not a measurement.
{"formula": "AuSbO4", "space_group": "Cc", "property": "phonon spectrum", "method": {"name": "harmonic phonons by finite displacements in r²SCAN", "program": "The DFT code for the forces and phonopy 4.13 for the dynamical matrices, with our own scripts for the force constants, their interpolation and the sums", "known_error": "In our tests of r²SCAN on insulators without moments, the highest optical frequency at Γ, without any longitudinal shift, was typically 1.3% from the measured one (91 crystals) and the entropy at 298 K 1.2% (62), with nine in ten within about 6 and 4%, but one soft polar mode was 30% too low. Those tests had phonopy's usual interpolation, and not this one, which hasn't been tested against measurement. It's least sure for the softest sound waves, which it can make too stiff or too soft, and so for the displacements, above all in layers, chains or molecules."}, "notes": ["The force constants are from frozen waves at 6 distinct wavevectors, on a superlattice that is at least 11 Å across.", "The LO–TO splitting is from Born charges and ε∞ found by perturbation theory with r²SCAN.", "The optical frequencies at Γ are without the shift of the longitudinal modes.", "The sums over the modes are given whether or not the crystal survives to each temperature, and leave out anharmonicity and thermal expansion.", "An instability between the calculated wavevectors could be missed, as could a weak one to a uniform strain.", "The Debye temperature is that of a Debye spectrum with the same mean frequency, and can lie far from the usual one, which rests on the sound waves.", "Wavevectors q are in the reciprocal axes of the conventional cell. After ≡ comes the shortest equivalent one.", "The values leave out spin–orbit coupling.", "The remaining notes are on the crystal's structure and ground state.", "With spin–orbit coupling a gap in r²SCAN is usually too narrow, so it needn't be nearer the real one than the gap without."], "caution": "The crystal's structure or ground state is in some doubt; see the notes after the results.", "structure": {"cell": {"a": 6.79, "b": 8.841, "c": 5.526, "beta": 118.63}, "sites": [["Au", "4a", 0, 0.1133, 0], ["Sb", "4a", 0.022, 0.3668, 0.5155], ["O", "4a", 0.1416, 0.2375, 0.3344], ["O", "4a", 0.192, 0.2169, 0.8453], ["O", "4a", 0.3258, 0.4813, 0.6613], ["O", "4a", 0.4198, 0.0227, 0.2314]], "relaxed_in": "r²SCAN", "starting_structure": "a calculated one from the Alexandria database"}, "values": {"has_imaginary_modes": false, "highest_frequency_cm-1": 849, "optical_frequencies_at_gamma_cm-1": [93, 101, 107, 125, 141, 159, 199, 200, 216, 220, 227, 247, 276, 293, 296, 298, 345, 404, 409, 433, 437, 483, 497, 536, 537, 563, 584, 635, 637, 708, 735, 761, 827], "highest_longitudinal_frequency_at_gamma_cm-1": 849, "frequencies_at_zone_boundary_cm-1": {"q = (1/2, 1/2, 0)": [60, 73, 94, 104, 106, 126, 136, 146, 165, 174, 190, 215, 219, 229, 251, 277, 288, 296, 314, 341, 405, 413, 439, 460, 491, 506, 538, 542, 561, 600, 642, 653, 715, 741, 760, 836], "q = (1, 0, 0) ≡ (0, 1, 0)": [79, 92, 97, 107, 114, 128, 134, 144, 145, 167, 192, 213, 220, 236, 258, 268, 290, 298, 324, 349, 396, 409, 433, 436, 473, 521, 532, 545, 577, 608, 640, 659, 730, 731, 766, 844], "q = (1, 0, 1/2)": [83, 83, 107, 107, 120, 120, 154, 154, 178, 178, 213, 213, 225, 225, 247, 247, 280, 280, 339, 339, 410, 410, 437, 437, 498, 498, 543, 543, 580, 580, 636, 636, 734, 734, 805, 805], "q = (1/2, 1/2, 1/2)": [87, 96, 106, 111, 129, 141, 154, 166, 167, 184, 199, 210, 215, 228, 248, 255, 272, 287, 315, 340, 402, 410, 436, 451, 480, 499, 533, 567, 573, 591, 636, 650, 728, 740, 800, 809], "q = (0, 0, 1/2)": [95, 95, 105, 105, 130, 130, 147, 147, 177, 177, 193, 193, 231, 231, 259, 259, 283, 283, 329, 329, 401, 401, 438, 438, 480, 480, 540, 540, 601, 601, 646, 646, 736, 736, 809, 809]}, "dispersion_cm-1": {"(ζ, 0, 0)": {"ζ = 0": [0, 0, 0, 93, 102, 111, 125, 141, 159, 199, 204, 216, 226, 241, 247, 276, 293, 298, 300, 345, 409, 419, 437, 465, 494, 497, 536, 546, 563, 615, 637, 644, 708, 735, 761, 827], "ζ = 1/2*": [67, 76, 77, 105, 130, 133, 134, 148, 149, 182, 182, 213, 214, 239, 248, 274, 295, 295, 312, 340, 405, 418, 447, 448, 486, 510, 536, 542, 562, 611, 642, 645, 718, 733, 762, 835], "ζ = 1": [79, 92, 97, 107, 114, 128, 134, 144, 145, 167, 192, 213, 220, 236, 258, 268, 290, 298, 324, 349, 396, 409, 433, 436, 473, 521, 532, 545, 577, 608, 640, 659, 730, 731, 766, 844]}, "(0, ζ, 0)": {"ζ = 0": [0, 0, 0, 98, 101, 107, 125, 143, 159, 199, 200, 220, 224, 227, 250, 290, 293, 296, 310, 348, 404, 417, 433, 437, 483, 498, 536, 537, 575, 584, 635, 666, 708, 753, 761, 849], "ζ = 1/2*": [52, 71, 77, 99, 107, 124, 130, 135, 153, 161, 211, 220, 226, 238, 249, 281, 285, 298, 318, 350, 402, 410, 434, 437, 477, 514, 533, 542, 574, 595, 638, 662, 716, 747, 762, 846], "ζ = 1": [79, 92, 97, 107, 114, 128, 134, 144, 145, 167, 192, 213, 220, 236, 258, 268, 290, 298, 324, 349, 396, 409, 433, 436, 473, 521, 532, 545, 577, 608, 640, 659, 730, 731, 766, 844]}, "(0, 0, ζ)": {"ζ = 0": [0, 0, 0, 93, 101, 109, 125, 141, 159, 199, 205, 216, 226, 246, 247, 276, 296, 298, 301, 345, 409, 410, 435, 437, 486, 497, 536, 540, 563, 620, 637, 653, 708, 735, 796, 827], "ζ = 1/4*": [50, 68, 91, 111, 112, 126, 128, 135, 159, 187, 195, 221, 230, 238, 244, 273, 289, 291, 312, 341, 401, 412, 432, 441, 483, 489, 536, 543, 573, 616, 639, 652, 722, 736, 797, 822], "ζ = 1/2": [95, 95, 105, 105, 130, 130, 147, 147, 177, 177, 193, 193, 231, 231, 259, 259, 283, 283, 329, 329, 401, 401, 438, 438, 480, 480, 540, 540, 601, 601, 646, 646, 736, 736, 809, 809]}}, "density_of_states": {"bin_width_cm-1": 50, "percent_of_modes": [1, 6, 14, 9, 11, 9, 6, 1, 10, 4, 6, 5, 5, 1, 6, 2, 3]}, "mean_frequency_cm-1": 365, "mean_frequency_by_element_cm-1": {"Au": 158, "Sb": 222, "O": 453}, "debye_temperature_of_the_mean_frequency_K": 701, "widest_gap_cm-1": 45, "branch_groups": [{"branches": 20, "range_cm-1": [0, 350], "kinetic_energy_percent": {"O": 45, "Au": 29, "Sb": 27}}, {"branches": 2, "range_cm-1": [395, 423], "kinetic_energy_percent": {"O": 91}}, {"branches": 2, "range_cm-1": [429, 464], "kinetic_energy_percent": {"O": 88}}, {"branches": 2, "range_cm-1": [473, 521], "kinetic_energy_percent": {"O": 96}}, {"branches": 6, "range_cm-1": [531, 666], "kinetic_energy_percent": {"O": 96}}, {"branches": 2, "range_cm-1": [708, 753], "kinetic_energy_percent": {"O": 96}}, {"branches": 2, "range_cm-1": [759, 849], "kinetic_energy_percent": {"O": 95}}], "zero_point_energy_meV_per_atom": 67.9, "vibrational_free_energy_meV_per_atom": {"50 K": 68, "100 K": 66, "200 K": 57, "298 K": 40, "600 K": -47, "1000 K": -218}, "vibrational_entropy_J_per_K_mol_atoms": {"50 K": 1.3, "100 K": 5.1, "200 K": 13.1, "298 K": 19.8, "600 K": 34.7, "1000 K": 46.8}, "isochoric_heat_capacity_J_per_K_mol_atoms": {"50 K": 3.1, "100 K": 8.2, "200 K": 15.0, "298 K": 18.8, "600 K": 23.0, "1000 K": 24.2}, "isochoric_specific_heat_at_298_K_J_per_g_K": 0.295, "mean_on_site_force_constant_N_per_m": {"Au": 435, "Sb": 480, "O": 232}, "rms_displacement_along_one_axis_at_298_K_Å": {"Au": 0.058, "Sb": 0.056, "O": 0.086}, "rms_displacement_along_one_axis_at_0_K_Å": {"Au": 0.027, "Sb": 0.029, "O": 0.056}, "rms_displacement_by_axis_at_298_K_Å": {"Au": {"a": 0.053, "b": 0.063, "c": 0.053}, "Sb": {"a": 0.054, "b": 0.058, "c": 0.053}, "O": {"a": 0.071, "b": 0.097, "c": 0.085}}}, "ground_state": {"method": "r²SCAN", "program": "dft", "energy_above_hull_meV_per_atom": 78, "magnetic_order": "none"}, "notes_on_the_results": {"notes": ["For the interpolation, each force constant, apart from the dipoles' part, which is summed by Ewald's method, is shared among its pair's periodic images, with weights that fall as the seventh power of their distance, and the shares are then adjusted to meet Born and Huang's conditions of rotational invariance and zero stress. That leaves the modes at the superlattice's own wavevectors as they were calculated.", "The zone's boundary is listed only where a wave doubles the cell. The softest mode there has 45% of its kinetic energy on Au, 31% on Sb and 23% on O. O moves furthest.", "The dispersion's lines are in the reciprocal axes of the conventional cell, and run from Γ up to the wave that doubles the primitive cell. A point with * is interpolated, which is least sure for the lowest branches, and can make a real mode imaginary, or an imaginary one real. At ζ = 0 the longitudinal modes have their shift for that direction.", "The remaining notes are on the crystal's structure and ground state.", "Another structure of this formula, one from Alexandria in space group Cmmm, lies 35 meV per atom below the crystal.", "In our tests on compounds of Rh, Ir, Pd, Pt or Au with oxygen or a halogen, so narrow a gap in r²SCAN was typically 45 to 65% narrower than HSE06's, which may itself be too wide."]}, "run_times": {"this_property": ["r²SCAN single point, 163 runs: from 9 s (12 atoms, 384 k-points) to 87 s (24 atoms, 192 k-points) on 16 vCPUs, summing to 1.9 h.", "r²SCAN DFPT permittivity and Born charges with their ground state (12 atoms, 180 k-points, further k-points of its own for the field's response): 50 s on 16 vCPUs (Intel Xeon).", "phonopy, phonon spectrum and thermal properties from given force constants (12 atoms): 5 s on 4 vCPUs (AMD EPYC).", "phonopy, phonon spectrum and thermal properties from given force constants (12 atoms): 34 s on 1 vCPU (Intel Xeon).", "phonopy, phonon density of states from given force constants (12 atoms): 13 s on 1 vCPU (Intel Xeon).", "phonopy, phonon dispersion from given force constants (12 atoms): 1 s on 1 vCPU (Intel Xeon).", "Together these used 31 vCPU-hours."]}}